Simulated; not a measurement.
{"step": "Mo(C2H5)F4* → Mo(C2H4)F4* + H*", "face": "Mo(110)", "about": "Part of a network of reactions for the thermal atomic layer deposition of Mo on itself. The slab was cut from the crystal at rev-vdW-DF2's lattice (a = 3.149 Å), and is 6.7 Å thick, with its lowest 50% of atoms held. In rev-vdW-DF2's tests of this slab with Cl, CO and an adatom, a finer k-mesh than the energies' moved an energy of adsorption by up to 0.03 eV (1.5%), a wider cell (where the site was the same) by 0.02 eV (0.8%), and more held layers by 0.02 eV (0.9%), where the percentages are of those energies' mean size. ", "method": "Plane-wave PAW DFT in our DFT code. rev-vdW-DF2 made the structures and vibrations, from starts that learned potentials proposed, and r²SCAN+rVV10, optB88-vdW and RPBE are single points on those structures. optB88-vdW is close kin to rev-vdW-DF2, so their agreement shows little, and RPBE has no dispersion, so it binds large fragments too weakly. A star marks what is adsorbed. Each fragment is alone in its cell on a clean face, where a film that grows is crowded and rough. Energies are electronic, with no zero-point energy unless they say so. The slab is Mo64, with its lowest 32 atoms held, in a cell of 1.12 nm² by 25 Å, with a dipole correction. Its k-mesh is 2×2 shifted for structures and 3×3 for energies, which are extrapolated from a Gaussian smearing of 0.2 eV. Each energy had a search for lower electronic states. rev-vdW-DF2's also tested for a magnet, and the other methods have spin only where it found one. Wavenumbers are with the slab held still, so by the reduced mass the stretch of a bond to one of its atoms is too low, by up to about half where that atom is much the lighter. Reactants and products are each at their lowest found, and apart, from runs that aren't among those timed here. Atoms count as bonded within 1.22 times the sum of their covalent radii plus 0.1 Å, and hollows of different stacking aren't told apart.", "search": "The learned potential PET-MAD began 18 scans and 40 guesses with the bonds half made, and refined the lowest, which it also tried at 24 other places. Another learned potential climbed from 32 copies of the lowest tops. DFT tried 5 of the lowest paths, and a lower one may exist. Moves between sites and conformers are taken to be faster than the step. One calculator jumped between all these structures, which is the likely cause of any warning on its trajectory's energy.", "known_errors": ["Against 15 barriers of small molecules on Ru, Rh, Ir and NiAl, derived from measurements (three are those of functionals that match molecular beams, one of them RPBE), the mean absolute error was 0.41 eV (46% of the mean size) in rev-vdW-DF2, 0.50 (55%) in r²SCAN+rVV10, 0.35 (39%) in optB88-vdW and 0.16 (18%) in RPBE. On average rev-vdW-DF2 put the 7 from the gas 0.56 eV (77%) too low, the 5 splittings on the surface 0.29 eV (31%) too low and the 3 recombinations 0.28 eV (22%) too high. In rev-vdW-DF2, 29 differences between them of over 0.2 eV (0.87 on average) were 58% off, and 86% had the right sign. So rev-vdW-DF2 missed our pass mark (0.2 eV and 25%, with differences under 50% off and 85% right in sign). RPBE met it. Trends between faces are barely tested. No measured case had a halogen, a precursor or a large ligand, or was on Mo or a silicide.", "In all 26 whole reactions that were checked against tabulated enthalpies (of metal halides, carbonyls and RuO₄), all four methods put the way from the gaseous precursor to the film too far uphill, by a mean 1.6 to 1.9 eV a molecule (47% to 57% of the mean size). Their spread doesn't show this error, and how it's shared among the steps is unknown.", "A random 162 steps were searched again on PET-MAD alone, about three times as hard and from another seed. In rev-vdW-DF2 its top was over 0.1 eV lower (about 14% of a typical barrier) in 24, and that much higher in 11. Only 10 of the lower ones were converged saddles that lead to the products, and those were at most 0.5 eV lower.", "As a test of the program alone, VASP made r²SCAN+rVV10 single points on the same structures for 1099 steps of smaller fragments without spin. Its barriers differed from our DFT code's by a mean 0.004 eV (0.6% of their mean size), and by at most 0.03."], "outcome": "The top is a saddle that was converged on DFT's forces, with a negative curvature along its mode. DFT relaxations from its two sides gave the structures before and after it. Those could stop at 0.05 eV/Å, so either may be a shelf and no true minimum.", "top_above_the_reactants_eV": {"rev-vdW-DF2": 0.51, "r²SCAN+rVV10": 0.4, "optB88-vdW": 0.59, "RPBE": 0.6, "range": "0.20 eV, 38% of their mean size (0.19 eV without RPBE)"}, "reaction_energy_eV": {"rev-vdW-DF2": -0.82, "r²SCAN+rVV10": -0.91, "optB88-vdW": -0.73, "RPBE": -0.66, "range": "0.25 eV, 32% of their mean size (0.18 eV without RPBE)", "signs": "agree"}, "rates": {"about": "By transition-state theory, at kT/h over the highest in free energy of the top and the two sides, with no tunnelling, diffusion or count of equivalent paths. Where two fragments meet, a constant is per site, and is to be multiplied by both coverages. The adsorbate's atoms vibrate harmonically on a rigid slab, with imaginary modes and those under 50 cm⁻¹ raised to that, which understates the entropy of what is loosely bound.", "°C": [200, 300, 400], "forward": {"rev-vdW-DF2_zero_point_change_to_the_top_eV": -0.16, "rev-vdW-DF2_prefactor_over_the_top_at_300_°C_per_s": "4.6e+12", "log10_rate_constant_per_s": {"rev-vdW-DF2": [8.9, 9.6, 10.1], "r²SCAN+rVV10": [10.0, 10.5, 10.9], "optB88-vdW": [8.0, 8.9, 9.5], "RPBE": [7.9, 8.8, 9.4], "range": [2.1, 1.7, 1.5], "range_without_RPBE": [2.0, 1.6, 1.4]}}, "backward": {"rev-vdW-DF2_zero_point_change_to_the_top_eV": -0.03, "rev-vdW-DF2_prefactor_over_the_top_at_300_°C_per_s": "2.2e+13", "log10_rate_constant_per_s": {"rev-vdW-DF2": [-0.5, 2.0, 3.7], "r²SCAN+rVV10": [-0.3, 2.1, 3.8], "optB88-vdW": [-0.5, 2.0, 3.7], "RPBE": [0.1, 2.5, 4.2], "range": [0.6, 0.5, 0.5], "range_without_RPBE": [0.2, 0.1, 0.1]}}}, "in_rev-vdW-DF2": {"apart": {"Mo(C2H5)F4*": "Mo to 4 Mo; C to 2 Mo; H to 1 Mo; F to 1 Mo (×3)", "Mo(C2H4)F4*": "Mo to 4 Mo; C to 3 Mo; H to 1 Mo (×2); C to 1 Mo; F to 1 Mo (×3)", "H*": "H to 3 Mo"}, "along_the_path": {"before": {"eV_against_the_top_on_the_structures_mesh": -0.46, "parting_C5–H6_Å": 1.13, "bonded": "Mo to 4 Mo; C to 2 Mo; H to 1 Mo (×2); F to 1 Mo (×3)"}, "top": {"eV_against_the_top_on_the_structures_mesh": 0.0, "parting_C5–H6_Å": 1.5, "bonded": "Mo to 4 Mo; C to 2 Mo; H to 1 Mo; C to 1 Mo; H to 2 Mo; F to 1 Mo (×3)"}, "after": {"eV_against_the_top_on_the_structures_mesh": -0.83, "parting_C5–H6_Å": 2.27, "bonded": "Mo to 4 Mo; C to 1 Mo; C to 3 Mo; H to 3 Mo; H to 1 Mo; F to 1 Mo (×3)"}}, "at_the_top": {"bonds_to_the_slab_Å": {"Mo1–Mo(s)": [2.51, 2.72, 2.94, 2.97], "C2–Mo(s)": [2.26, 2.52], "H3–Mo(s)": [2.04], "C5–Mo(s)": [2.43], "H6–Mo(s)": [1.86, 2.14], "F9–Mo(s)": [2.14], "F11–Mo(s)": [2.14], "F12–Mo(s)": [2.1]}, "own_bonds_Å": {"Mo1–C2": 2.54, "C2–H3": 1.16, "Mo1–H4": 2.09, "C2–C5": 1.52, "Mo1–F9": 2.04, "Mo1–F10": 1.95, "Mo1–F11": 2.05, "Mo1–F12": 2.08}, "bader_charge_e": -1.82, "bader_charges_e": {"Mo1": 1.53, "C2": -0.4, "C5": -0.21, "F9": -0.67, "F10": -0.64, "F11": -0.68, "F12": -0.68}, "work_function_eV": {"clean": 4.84, "with_it": 5.33}, "d_band_centre_of_the_bonded_atoms_when_clean_eV": -0.21, "moment_of_the_cell_μB": 0.26, "largest_move_of_a_slab_atom_Å": 0.13, "wavenumbers_cm-1": "984i 70 88 99 117 138 153 159 181 212 226 293 299 306 326 362 418 424 443 450 469 556 696 843 940 989 1084 1124 1149 1366 1423 1562 2375 2635 2917 2967", "structure_Å": "Mo1 0.00 0.00 2.08; C2 -1.89 -1.68 1.92; H3 -3.02 -1.42 2.01; H4 -1.60 -1.10 2.84; C5 -1.71 -3.16 2.21; H6 -1.42 -4.33 1.32; H7 -0.75 -3.34 2.72; H8 -2.51 -3.64 2.81; F9 1.33 1.54 2.21; F10 -0.08 -0.28 4.00; F11 -1.60 1.28 2.25; F12 1.76 -1.11 2.22; Mo(s) -1.63 1.45 0.11; Mo(s) -0.79 -1.18 0.01; Mo(s) 1.10 1.48 0.08; Mo(s) 1.93 -1.13 0.12; Mo(s) -3.50 -1.10 0.06; Mo(s) -2.60 -3.72 0.02; Mo(s) 0.19 -3.78 0.02"}}, "run_times": ["a search for a fragment's poses with the learned potential PET-MAD (76 atoms): 1,087 s on 16 vCPUs (Intel Xeon).", "a search for a step's saddles with the learned potential PET-MAD (76 atoms): 1,551 s on 16 vCPUs (AMD EPYC).", "rev-vdW-DF2 search for a saddle and its ends in our DFT code, with the learned potential PET-MAD choosing the steps, 2 runs (76 atoms): 1,404 to 1,742 s each on 16 vCPUs (AMD EPYC, Intel Xeon).", "rev-vdW-DF2 relaxation of a slab in our DFT code (64 atoms): 29 s on 16 vCPUs (AMD EPYC).", "rev-vdW-DF2 single point on a slab in our DFT code, with a search for lower electronic states, 3 runs (64 to 76 atoms): 20 to 664 s each on 16 vCPUs (AMD EPYC, Intel Xeon).", "r²SCAN+rVV10 single point on a slab in our DFT code, with a search for lower electronic states, 2 runs (64 to 76 atoms): 166 to 555 s each on 16 vCPUs (AMD EPYC, Intel Xeon).", "optB88-vdW single point on a slab in our DFT code, with a search for lower electronic states, 2 runs (64 to 76 atoms): 41 to 438 s each on 16 vCPUs (AMD EPYC).", "RPBE single point on a slab in our DFT code, with a search for lower electronic states, 2 runs (64 to 76 atoms): 45 to 326 s each on 16 vCPUs (AMD EPYC).", "searches for saddles and their ends with a learned potential, and not DFT (76 atoms): 30 s on one shared H100.", "rev-vdW-DF2 force constants of an adsorbate by finite differences in our DFT code, 2 runs (76 atoms): 1,203 to 1,260 s each on 16 vCPUs (AMD EPYC)."]}